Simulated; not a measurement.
{"formula": "Mn2SiSe4", "space_group": "Pnma", "property": "altermagnetism and spin splitting", "method": {"name": "r²SCAN", "program": "dft", "known_error": "Its classing of a given order agreed with a second analysis for all 137 antiferromagnets in our tests, and r²SCAN overstated the largest splitting by 40% in the one metal that we set against photoemission (Yang et al., arXiv:2405.12575)."}, "notes": ["In the calculated order, spins are parallel out to 4.06 Å, and opposed in all of the Mn1–Mn2 pairs at 4.76 Å and in all at 4.82 Å. An element's sites are numbered as they come in the structure. The real crystal's pattern can be another.", "A mean splitting is over a k-mesh with points where symmetry allows no splitting, which in our tests made it typically 5% too low, and can hide most of a small one.", "The remaining notes are on the crystal's structure and ground state.", "r²SCAN can choose the wrong magnetic order, or give one to a crystal that really has none."], "caution": "The crystal's structure or ground state is in some doubt; see the notes after the results.", "values": {"is_altermagnet": true, "largest_spin_moment_within_a_sphere_μB": 4.41, "wave_type": "d", "mean_splitting_in_the_top_1_eV_of_filled_states_eV": 0.015, "mean_splitting_in_the_bottom_1_eV_of_empty_states_eV": 0.015, "largest_splitting_in_those_filled_states_eV": 0.131, "is_clearly_below_other_sorts_of_order": true, "best_other_order_less_best_altermagnet_meV_per_magnetic_atom": 4.5}, "structure": {"cell": {"a": 13.281, "b": 7.755, "c": 6.238}, "sites": [["Mn", "4a", 0, 0, 0], ["Mn", "4c", 0.2313, 0.25, 0.4926], ["Si", "4c", 0.4114, 0.25, 0.9058], ["Se", "4c", 0.0696, 0.25, 0.7421], ["Se", "4c", 0.4077, 0.25, 0.2673], ["Se", "8d", 0.1679, 0.5191, 0.2493]], "relaxed_in": "r²SCAN", "starting_structure": "a calculated one from the Materials Project"}, "ground_state": {"method": "r²SCAN", "program": "dft", "energy_above_hull_meV_per_atom": 7, "magnetic_order": "antiferromagnetic"}, "notes_on_the_results": {"notes": ["It is an altermagnet, of d-wave type. No translation or inversion takes one spin's atoms to the other's, but a twofold screw rotation does. So the two spins' bands are split, with a sign that changes across two surfaces through Γ. Of the orders that were searched, the best that isn't an altermagnet lies 4.5 meV per Mn higher. That compares the best order of each sort on the structure and k-points of the search's rougher runs, and so leaves out what each gains by relaxing. An order that alternates from cell to cell is no altermagnet. For each of the 7 distinct ways to double the cell, the one that is most like this order was also run, with no atom moved from this order's own relaxed structure. The lowest of those, which alternates across the (100) planes, lies 6.1 meV per Mn higher. The energy that is given for the best other order counts the lowest of the doubled cells too.", "The splittings leave out spin–orbit coupling, and are between each band and the same band of the other spin at its k-point. The largest splitting found in the top 1 eV of the filled states is 0.13 eV, between −1.11 and −0.98 eV from the valence top, at a point near k = (0.25, 0.38, 0.4). Bands are paired in order of energy, which understates a splitting where they cross. Here k is in the reciprocal axes of the conventional cell.", "The remaining notes are on the crystal's structure and ground state.", "Without a U, the gap in r²SCAN of a compound with moments on an open d shell can be several times too narrow."]}, "run_times": {"this_property": ["r²SCAN single point, 8 runs (spin-polarised): from 28 s (28 atoms, 32 k-points) to 57 s (56 atoms, 16 k-points) on 16 vCPUs (AMD EPYC), summing to 6.2 min."]}}